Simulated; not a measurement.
{"material": "P6₃/mmc Re(0001) on P6₃/mmc Nb₄AlC₃(0001)", "family": "joints between two conductors", "design": {"substrate": "Nb4AlC3", "film": "Re", "fit": 1}, "method": "One abrupt interface between two stoichiometric slabs in vacuum, at 0 K, with the film strained to the substrate. Indices are on the axes of each space group's standard setting. Each crystal was relaxed beforehand in r²SCAN+rVV10 in VASP. The learned potential PET-MAD ranked its faces and endings, and with D3 chose the arrangement, and but for magnetic metals and some other magnets set the film's thinning and inner displacements and each slab's far face, which DFT holds as they are. r²SCAN+rVV10 in our DFT code (PAW, 480 eV, dipole correction) relaxed up to 6 Å on each side of the interface, and the same atoms of each slab alone, for up to three pairs of endings. The values are those of the pair with the highest work of separation less the cost of its two cuts, which is the potential's less what the bare slabs gain in DFT.", "check_against_measurements": {"summary": "The works were compared with published values for 30 pairs. The 6 pairs of solid elements, whose values rest on estimated surface energies, were 0.27 J/m² off (root mean square), but the 24 of a metal on a carbide, nitride or boride, mostly measured as liquid drops and then raised by 28% (the median by which the solid metals' calculated surface energies exceed their liquids' measured surface tensions), were 1.3 J/m² too high on average, and their differences hardly beat predicting none (1.15 against 1.26 J/m²). The work functions of 41 faces, nearly all of elements, were 0.31 eV off, and 0.11 eV too low on average. Works between other compounds, and the distance, are unchecked. About a fifth of the library was added after this comparison: most of its magnets, ordered alloys and semimetals, every crystal of over 24 atoms, and those with Pr, Nd or a noble gas.", "properties": {"work of separation": {"bar": "missed, with an error in a change of 1.18 J/m², against a bar of 0.45 and 1.44 for predicting no change", "least_change_taken_as_resolved": "1.45 J/m²"}, "contact potential": {"bar": "missed, with an error in a change of 0.41 eV, against a bar of 0.30 and 0.82 for predicting no change", "least_change_taken_as_resolved": "0.45 eV"}}}, "warnings": ["Nothing tests how far the two crystals would react in time, or whether this interface could be grown. Other faces, endings or oxygen contents can give very different values."], "substrate": {"formula": "Nb4AlC3", "space_group": "P6_3/mmc", "lattice_lengths_A": [3.135, 3.135, 24.262], "face": "(0001)", "cells_in_the_ending": 1, "outer_planes_before_relaxing": "Nb, C at 1.2 Å, Nb at 2.5 Å", "on_the_relaxed_bare_face": "each element's outermost atom lies at a depth of 0.0 Å for Nb, 1.1 Å for C and 9.8 Å for Al", "bare_work_function_eV": 4.59}, "film": {"formula": "Re", "space_group": "P6_3/mmc", "lattice_lengths_A": [2.751, 2.751, 4.448], "face": "(0001)", "cells_in_the_ending": 1, "outer_planes_before_relaxing": "Re, Re at 2.2 Å", "note": "The lattice lengths are the unstrained crystal's, and the bare levels the strained film's.", "bare_work_function_eV": 5.19}, "fit": "4 cells of Re(0001) on 3 of Nb₄AlC₃(0001), with [2-1-10] along [1-100], in 25.5 Å² and 48 atoms; the film is strained by −1.3% and −1.3% in the plane and +0.8% along its normal", "values": {"work_of_separation_J_per_m2": 5.18, "shortest_distance_across_A": 2.65, "contact_potential_eV": 0.6}, "standard_errors": {}, "definitions": {"work_of_separation_J_per_m2": "The energy to part the interface into two relaxed slabs, with the film still strained.", "shortest_distance_across_A": "The shortest distance between an atom of the substrate and one of the film.", "contact_potential_eV": "The film's work function less the substrate's, on the bare faces that join."}, "search": ["the learned potential PET-MAD, with D3's dispersion, relaxed 32 placings of 2 pairs of endings, and has a work of separation of 5.88 J/m² for this one", "Nb₄AlC₃ ends, before relaxing and in one cell of its face, in Nb, C at 1.2 Å, Nb at 2.5 Å", "Re ends, before relaxing and in one cell of its face, in Re, Re at 2.2 Å"], "other_endings": ["in the same DFT with Nb₄AlC₃ ending in Al, Nb at 2.3 Å, which ranks 0.74 J/m² behind: contact potential +0.91 eV and work of separation 4.43 J/m², with a bare work function of 4.29 eV for Nb₄AlC₃ and Re–Al nearest across (its joined cell's furthest atom, of Al, moved 0.79 Å)"], "bonding": "shortest distance across 2.65 Å (Re–Nb, the film's atom first); contacts within 1.17 times their covalent radii and 0.7 Å of both atoms' shortest: Re–Nb 43.1 per nm² at 2.65–3.35 Å", "structure": {"cell_A": [[0.0, 5.43, 0.0], [-4.703, -2.715, 0.0], [0.0, 0.0, 38.4]], "symbols": "Al Nb C Nb C Nb C Nb Al Nb C Nb C Nb C Nb Al Nb C Nb C Nb C Nb Re Re Re Re Re Re Re Re Re Re Re Re Re Re Re Re Re Re Re Re Re Re Re Re", "substrate_atoms": 24, "positions_from_the_learned_potential_A": [[-1.56, 0.9, 7.51], [-3.14, 0.0, 9.72], [-3.14, 1.81, 10.89], [-1.57, 0.91, 12.19], [-3.14, -0.01, 13.52], [-3.14, 1.79, 14.84], [-1.57, 0.91, 16.19], [-3.14, -0.07, 17.34], [-3.13, 3.62, 7.51], [-0.0, 0.0, 9.72], [-0.0, 1.81, 10.89], [-3.14, -1.81, 12.19], [-4.7, 2.72, 13.52], [-0.02, 1.83, 14.84], [-3.14, -1.81, 16.09], [-4.65, -2.68, 17.34], [-4.7, 0.9, 7.51], [-1.57, 2.72, 9.72], [-1.57, -0.91, 10.89], [-0.0, 3.62, 12.19], [-1.58, 2.72, 13.52], [-1.55, -0.89, 14.84], [-0.0, 3.62, 16.2], [-1.63, 2.75, 17.34], [-1.57, 3.61, 30.89], [-0.78, 2.25, 28.74], [-1.57, 3.61, 26.47], [-0.78, 2.25, 24.23], [-1.57, 3.59, 21.99], [-0.69, 2.2, 19.77], [-1.57, 0.89, 30.89], [-0.78, 4.97, 28.74], [-1.57, 0.89, 26.47], [-0.78, 4.97, 24.23], [-1.57, 0.9, 21.99], [-0.87, 4.91, 19.77], [-3.92, 2.25, 30.89], [-3.13, 0.89, 28.74], [-3.92, 2.25, 26.47], [-3.13, 0.9, 24.23], [-3.93, 2.26, 21.99], [-3.14, 1.0, 19.78], [-3.92, -0.46, 30.89], [-3.13, 3.61, 28.74], [-3.92, -0.46, 26.47], [-3.13, 3.61, 24.23], [-3.9, -0.45, 21.99], [-3.13, 3.61, 19.74]], "relaxed_positions_A": [[-1.56, 0.9, 7.51], [-3.14, 0.0, 9.72], [-3.14, 1.81, 10.89], [-1.57, 0.91, 12.19], [-3.14, -0.0, 13.51], [-3.14, 1.8, 14.85], [-1.57, 0.91, 16.17], [-3.15, -0.05, 17.35], [-3.13, 3.62, 7.51], [-0.0, 0.0, 9.72], [-0.0, 1.81, 10.89], [-3.14, -1.81, 12.19], [-4.71, 2.72, 13.51], [-0.0, 1.81, 14.85], [-3.13, -1.81, 16.1], [-4.66, -2.69, 17.35], [-4.7, 0.9, 7.51], [-1.57, 2.72, 9.72], [-1.57, -0.91, 10.89], [-0.0, 3.62, 12.19], [-1.57, 2.71, 13.51], [-1.56, -0.9, 14.85], [-0.0, 3.62, 16.17], [-1.62, 2.75, 17.35], [-1.55, 3.6, 30.88], [-0.77, 2.24, 28.73], [-1.55, 3.6, 26.46], [-0.76, 2.25, 24.26], [-1.55, 3.58, 21.96], [-0.66, 2.2, 19.79], [-1.55, 0.88, 30.88], [-0.77, 4.96, 28.73], [-1.55, 0.89, 26.46], [-0.76, 4.96, 24.26], [-1.54, 0.89, 21.97], [-0.87, 4.89, 19.78], [-3.9, 2.24, 30.88], [-3.12, 0.88, 28.73], [-3.9, 2.24, 26.46], [-3.11, 0.89, 24.26], [-3.92, 2.27, 21.96], [-3.09, 1.03, 19.77], [-3.9, -0.47, 30.88], [-3.12, 3.6, 28.73], [-3.9, -0.47, 26.46], [-3.12, 3.61, 24.27], [-3.87, -0.44, 21.96], [-3.13, 3.62, 19.76]], "largest_force_eV_per_A": 0.031}, "run_times": ["structure search with the learned potential PET-MAD and D3 (48 atoms): 108 s on 16 vCPUs (AMD EPYC).", "r²SCAN+rVV10 relaxation of a slab in our DFT code, 5 runs (24 to 48 atoms): 31 to 161 s each on 16 vCPUs (AMD EPYC).", "r²SCAN+rVV10 single point of a slab in our DFT code, 5 runs (24 to 48 atoms): 20 to 138 s each on 16 vCPUs (AMD EPYC, Intel Xeon)."]}